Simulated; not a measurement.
{"property": "XPS core-level shifts at a defect", "host": "α-Al₂O₃", "formula": "Al2O3", "space_group": "R-3c", "defect": "Hf on a site of Al next to N on a site of O", "symbol": "Hf_Al–N_O(0)", "charge": 0, "series": ["Core-level shifts of Hf in α-Al₂O₃", "Core-level shifts of N in α-Al₂O₃", "Core-level shifts of the host's atoms around a guest on a site of Al next to N on a site of O in α-Al₂O₃"], "method": "Every value is calculated by DFT, and not measured, in the plane-wave PAW program VASP 6.6.1. The cell has 190 sites, on a lattice from r²SCAN in our DFT code, with one mean-value k-point, a cutoff of 410 eV and the PAW files Al_GW, Hf_sv_GW, N and O. The start is the lowest state of this charge in an earlier search of many sites, shapes and spins, in r²SCAN and HSE06. Its relaxation is in the meta-GGA r²SCAN, as a closed shell. That state's bonds, charges and core levels are used to choose at most three atoms, within 5.5 Å of the defect. On that structure, r²SCAN, the screened hybrid HSE06 and the GGA PBEsol give each one's binding energy as the difference of two total energies (ΔSCF), without and with a whole core hole. Its electron leaves the cell, the valence electrons relax, and the atoms and the other core electrons are held. The hole has no spin, and there is no spin–orbit coupling. Such an energy holds a constant of the PAW file, so only its shift is given, from a reference in the same supercell. Our own code aligns each cell with the perfect one by its far atoms' core levels, and takes out the potential of a charged defect's images, as Kumagai and Oba's point charges (Phys. Rev. B 89, 195205) in the crystal's calculated static permittivity. Bader charges are from critic2, with the smooth valence density summed in the whole density's basins, so they can differ from all-electron ones. The warm-ups start from neutral atoms' density, which in a charged cell draws a harmless warning from VASP's mixer (BRMIX).", "definitions": "A positive shift is to a higher binding energy. It's that between two peaks of one sample, with one Fermi level, in the limit of few defects. A defect that moves the Fermi level also moves all the peaks together, which isn't counted. A charged defect's own potential is counted, with no screening by free carriers or by a nearby defect of the other sign. The initial-state part is from the Kohn–Sham core level in the ground state, and the screening part is the rest, which is negative where the electrons screen the hole better than at the reference. The final state is the one that an SCF with a closed shell reached, and there are no satellites, widths or intensities. Few atoms lie beside a dilute defect, so a shift doesn't show that its peak could be seen. A small v is a vacancy.", "lab_check": "This method missed its lab check, whose mark was a mean miss of 25%. On 36 shifts of a host's atom with one or two known bonds changed, r²SCAN's mean miss was 0.63 eV, or 56% of the measured shifts' mean size (59% in HSE06 and 52% in PBEsol). Of the 34 that were measured at 0.3 eV or more, it gave 33 the right sign and 1 almost no shift, but it gave the smaller shift of Si–H in silicon the wrong sign. All are lines of O, C, Si, Ge or As, so no metal's line was checked, and none was measured at a lone defect in a bulk crystal. They are of the same bond at a surface, at an interface or in a film, where its strain, screening and charge differ. Our shift was too large in 13 of the 14 where our defect was charged (mostly O–H), and too small in 15 of the 22 where it was neutral. On 6 shifts between two forms of a guest, mostly in heavily doped or implanted samples, r²SCAN's mean miss was 2.55 eV (89%), with every sign right. Most of that miss is from two shifts in SiO₂ between forms of opposite charge, which it made about 2.5 times too large.", "known_error": "In our tests in r²SCAN, a cell about twice as large moved 35 shifts at 16 charged defects by a mean 0.02 eV (1.5% of their mean size) and at most 0.08, and 12 shifts at 6 neutral ones by a mean 0.04 eV (6%) and at most 0.15, at a deep defect in silicon. A cutoff of 600 eV with harder PAW files for the light elements moved 20 shifts by a mean 0.01 eV (0.7%). Like atoms' core levels in the perfect cells differ by up to 0.04 eV, and mostly by under 0.01, so a shift of under 0.1 eV means little. Searching 61 defects again, with three times the random moves, found a lower state at 7 of their 183 stable charges (4%).", "notes": ["In our tests on a few gas molecules, this PAW file for Hf, with its frozen core, made Hf 4f shifts from the HfO₂ molecule's line about 0.3 eV (19%) larger than all-electron ΔSCF's in PySCF.", "In our tests on a few gas molecules, the frozen core of this PAW file for Al put two Al 2p shifts a mean 0.15 eV (12%) off all-electron ΔSCF's in PySCF."], "lines": [{"line": "Hf 4f", "atom": "Hf1", "which": "the defect's own Hf", "neighbours_in_r²SCAN": "5 O at 1.98 to 2.15 Å and 1 N at 2.01 Å", "Bader_charge_in_r²SCAN_e": 2.52, "against": "the line of Hf_Al(+1) in the same crystal", "shift_eV": {"r²SCAN": -1.26, "HSE06": -1.26, "PBEsol": -1.19}, "agreement_between_methods": "The three methods agree on the sign. They span 0.07 eV, or 6% of their mean size.", "parts_in_r²SCAN_eV": {"initial_state": -1.16, "screening": -0.1}, "alignment_and_images_included_in_r²SCAN_eV": -0.34, "reference_sites_in_r²SCAN": [{"neighbours": "6 O at 1.97 to 2.12 Å", "Bader_charge_e": 2.6}]}, {"line": "N 1s", "atom": "N2", "which": "the defect's own N", "neighbours_in_r²SCAN": "3 Al at 1.84 to 1.94 Å and 1 Hf at 2.01 Å", "Bader_charge_in_r²SCAN_e": -2.1, "against": "the line of N_O(-1) in the same crystal", "shift_eV": {"r²SCAN": 0.95, "HSE06": 0.95, "PBEsol": 0.91}, "agreement_between_methods": "The three methods agree on the sign. They span 0.04 eV, or 4% of their mean size.", "parts_in_r²SCAN_eV": {"initial_state": 1.26, "screening": -0.31}, "alignment_and_images_included_in_r²SCAN_eV": 0.43, "reference_sites_in_r²SCAN": [{"neighbours": "4 Al at 1.82 to 1.89 Å", "Bader_charge_e": -2.32}]}, {"line": "Al 2p", "atom": "Al3", "which": "the Al whose bonds the defect changes most, or one of several such, which is on or near a site of its own, 1.8 Å from the nearest part of the defect", "neighbours_in_r²SCAN": "1 N at 1.84 Å and 5 O at 1.87 to 2.01 Å", "Bader_charge_in_r²SCAN_e": 2.49, "against": "the line of Al in the perfect crystal", "shift_eV": {"r²SCAN": -0.62, "HSE06": -0.62, "PBEsol": -0.58}, "agreement_between_methods": "The three methods agree on the sign. They span 0.04 eV, or 7% of their mean size.", "parts_in_r²SCAN_eV": {"initial_state": -0.48, "screening": -0.14}, "alignment_and_images_included_in_r²SCAN_eV": 0.09, "reference_sites_in_r²SCAN": [{"neighbours": "6 O at 1.86 to 1.97 Å", "Bader_charge_e": 2.51}]}], "structure_in_r²SCAN": {"shape": "One Hf lies on a 6-fold site of Al, with 5 O at 1.98 to 2.15 Å and 1 N at 2.01 Å. One N lies on a 4-fold site of O, with 3 Al at 1.84 to 1.94 Å and 1 Hf at 2.01 Å. Those two atoms are 2.01 Å apart.", "largest_force_eV_per_Å": 0.01, "triplet_above_the_closed_shell_at_this_structure_and_k_point_eV": 5.47, "nearest_and_most_shifted_atoms": {"columns": "atom, x, y and z (Å from the defect's middle), Bader charge (e), and initial-state shift (eV; Al 2p, Hf 4f, N 1s and O 1s) from its own site in the perfect crystal, or for one of the defect's own atoms from its reference", "rows": ["Hf1 0.365 0.599 0.720 +2.52 -1.16", "N2 -0.364 -0.599 -0.720 -2.10 +1.26", "Al3 0.403 -2.087 -1.493 +2.49 -0.48", "Al4 -2.028 -0.758 0.112 +2.49 -0.33", "Al5 0.400 0.612 -2.036 +2.50 -0.28", "O6 -1.416 0.578 1.588 -1.55 +0.24", "O7 1.437 -0.856 1.570 -1.56 +0.35", "O8 1.230 2.290 1.531 -1.58 +0.11", "O9 -0.305 2.047 -0.704 -1.59 +0.00", "O10 1.978 0.641 -0.693 -1.60 -0.02", "O11 1.168 -0.838 -2.872 -1.67 -0.15", "O12 -1.247 0.799 -2.862 -1.68 -0.04", "O13 -1.051 -2.121 -2.870 -1.68 -0.19", "O14 -1.245 -1.979 1.528 -1.68 +0.00", "O15 -2.912 0.681 -0.660 -1.68 +0.00", "O16 -2.729 -2.242 -0.668 -1.68 +0.02", "O17 -2.705 3.307 3.684 -1.68 +0.13"]}, "references": {"Hf_Al(+1)": "One Hf lies on a 6-fold site of Al, with 6 O at 1.97 to 2.12 Å.", "N_O(-1)": "One N lies on a 4-fold site of O, with 4 Al at 1.82 to 1.89 Å."}, "primitive_cell_Å": ["-4.7596 0.0000 0.0000", "2.3798 -4.1219 0.0000", "-2.3798 1.3740 4.3321"], "supercell_matrix": [[-2, -3, -1], [0, 2, -1], [3, 0, -1]], "nearest_image_Å": 12.7}, "run_times": ["r²SCAN relaxation in VASP, with core levels and a triplet's single point, 3 runs (190 atoms): 558 to 875 s each on 16 vCPUs (AMD EPYC).", "r²SCAN relaxation of the perfect cell in VASP, with core levels and Bader charges (190 atoms): 284 s on 16 vCPUs (AMD EPYC).", "r²SCAN single point in VASP, and its Bader charges in critic2, 4 runs (190 atoms): 181 to 267 s each on 16 vCPUs (AMD EPYC).", "r²SCAN single points without a core hole and with each, in VASP, from a semilocal warm-up, 5 runs (190 atoms): 305 to 709 s each on 16 vCPUs (AMD EPYC, Intel Xeon).", "HSE06 single point without a core hole, in VASP, from a semilocal warm-up, 4 runs (190 atoms): 892 to 1,500 s each on 16 vCPUs (AMD EPYC, Intel Xeon).", "HSE06 single point with a core hole, in VASP, from a semilocal warm-up, 7 runs (190 atoms): 993 to 1,509 s each on 16 vCPUs (AMD EPYC, Intel Xeon).", "PBEsol single points without a core hole and with each, in VASP, from a semilocal warm-up, 5 runs (190 atoms): 177 to 413 s each on 16 vCPUs (AMD EPYC).", "PBEsol single point without a core hole, in VASP, from a semilocal warm-up (190 atoms): 63 s on 16 vCPUs (Intel Xeon)."]}